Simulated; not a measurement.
{"formula": "Sc2Al", "space_group": "P6_3/mmc", "property": "surface energy and work function", "of": {"face": "(1 0 -1 0)", "termination": "half a plane of Sc, with ScAl at 1.41 Å beneath it as cut"}, "method": {"name": "r²SCAN on a slab", "program": "dft", "known_error": "In our r²SCAN tests on four faces of Fe and Ni, work functions were 0.25 to 1.0 eV too low, and Fe's mean surface energy matched measurement; other magnets' are untested."}, "notes": ["The slab was started in the crystal's magnetic order, and no other was tried at the face.", "The surface stress is rough: in our test on one face of a metal, it went from 0.8 to 1.9 N/m with the mesh and the thickness.", "The moments are sizes, for each element's outermost atoms, however deep those lie. Each is within a sphere whose radius is about 0.4 of its atom's shortest bond, so a change in that bond at the face changes the value by that alone.", "The cut leaves half of one plane on each side, and a face that ends in a whole plane can have very different values.", "The cut breaks 26.5 Sc–Al (2.82 to 3.22 Å) and 19.9 Sc–Sc (3.22 Å) bonds per nm², for the two new faces together.", "The slab is bare and stoichiometric. A learned potential (PET-OMat) chose its cut and starting positions, from which r²SCAN relaxed it. A reconstruction may have been missed, and no other thickness was tried."], "caution": "The crystal's structure or ground state is in some doubt; see the notes after the results.", "values": {"surface_energy_J_per_m2": 1.5, "work_function_eV": 3.42, "tensile_surface_stress_averaged_over_directions_N_per_m": 0.7, "outer_atoms_move_out_from_slab_middle_A": {"Sc": -0.34}, "moment_within_spheres_of_topmost_atoms_μB": {"Sc": 0.22}, "their_moment_within_spheres_in_the_crystal_μB": {"Sc": 0.32}}, "structure": {"cell": {"a": 4.891, "c": 6.167}, "sites": [["Sc", "2a", 0, 0, 0], ["Sc", "2c", "1/3", "2/3", 0.25], ["Al", "2d", "1/3", "2/3", 0.75]], "relaxed_in": "r²SCAN", "starting_structure": "a calculated one from the Materials Project", "slab": {"atoms": 36, "thickness_A": 12.7, "surface_cell": {"a": 6.17, "b": 9.78, "gamma": 90.0}}}, "ground_state": {"method": "r²SCAN", "program": "dft", "energy_above_hull_meV_per_atom": 0, "magnetic_order": "ferromagnetic", "kind_of_order_is_decided_in_this_method": false}, "notes_on_the_results": {"notes": ["Another cut of this face gives 1.54 J/m².", "The remaining notes are on the crystal's structure and ground state.", "The magnetic order is undecided, since the lowest states are too close to rank with confidence. DFT often gives a metal weak moments that the real one lacks, so this one's may not be real."]}, "run_times": {"this_property": ["The learned potential PET-OMat, first guess at the structure, which DFT may not use (6 atoms): 10 s on 4 vCPUs (AMD EPYC).", "The learned potential PET-OMat, screening and relaxations of candidate slabs, 3 runs (at most 96 atoms): from 21 s (1 face) to 2.9 min (13 faces) on 16 vCPUs, summing to 3.7 min.", "r²SCAN relaxation in a fixed cell, 6 runs (spin-polarised, cell with vacuum): from 22 s (12 atoms, 64 k-points, 4 steps) to 2.8 min (36 atoms, 24 k-points, 5 steps) on 16 vCPUs (AMD EPYC), summing to 7.5 min.", "r²SCAN single point, 3 runs (spin-polarised): from 29 s (6 atoms, 1,584 k-points) to 13 min (30 atoms, 63 k-points, cell with vacuum) on 4 vCPUs, summing to 15 min.", "r²SCAN single point, 7 runs (spin-polarised): from 27 s (12 atoms, 144 k-points, cell with vacuum) to 2.1 min (36 atoms, 54 k-points, cell with vacuum) on 16 vCPUs (AMD EPYC), summing to 6.8 min.", "Together these used 5.8 vCPU-hours.", "These runs were for 5 cuts of its faces together."]}}